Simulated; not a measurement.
{"formula": "Ce3Cr2N6", "space_group": "I4/mmm", "property": "orbital make-up of the electronic states", "method": {"name": "r²SCAN, with Löwdin's projections of the states", "program": "our DFT code", "known_error": "In our tests on 61 crystals, our DFT code and VASP agreed within 0.05 eV on a centre and 1 point on a share nine times in ten, but another choice of orbitals often changes a share by 10 to 60% of itself, and typically moves a centre by 0.1 eV, or by 0.3 for an early metal's d and 0.7 for a metal's p."}, "notes": ["Our DFT code projects the states on free atoms' orbitals, made orthogonal by Löwdin's method, and our own script averages over energy, so counts and shares are approximate.", "A shell's centre is the mean energy of the middle 80% of its filled states, over all its element's atoms, and its marks are the means around their 10% and 90% points. Its count includes its share of the bonds, so a formally empty shell has one too.", "What a shell has below the lowest energy that is counted, as in the 2s bands of N, O and F, is left out, so its count can be short.", "Energies are from the Fermi level, and states are counted down to −12 eV. A shell may have gaps between its marks, so its centre is a mean and needn't be a level. Weight in a distant band can pull a mark far out, and the centre too.", "Densities of states are of both spins, and are converged to about 5%, except beside narrow peaks and in dips. Those at the Fermi level are averaged over about 0.1 eV, so beside a steep edge they take in its tail.", "The rest of the states lies in shells that aren't named, such as most elements' outer s, or in no orbital, as between the atoms. Most metals' empty p shells aren't projected on, so their neighbours' counts and shares take in part of that weight.", "The d shell of Ce is wide enough to take in part of the neighbours' states, so its weight in the filled states and at the Fermi level can be too high.", "These states are calculated without spin–orbit coupling, which would split Ce 4f.", "The remaining notes are on the crystal's structure and ground state.", "r²SCAN leaves the 4f electron of trivalent Ce at the Fermi level, which can make an insulator a metal. A partly filled 4f shell has several states in r²SCAN, and a calculation can end in one that is up to 0.1 eV per atom above the lowest.", "r²SCAN can give a metal moments that are too large, or that the real one lacks, and can choose the wrong order."], "caution": "The crystal's structure or ground state is in some doubt; see the notes after the results.", "structure": {"cell": {"a": 3.822, "c": 18.863}, "sites": [["Ce", "2a", 0, 0, 0], ["Ce", "4e", 0, 0, 0.1794], ["Cr", "4e", 0, 0, 0.4006], ["N", "4e", 0, 0, 0.2994], ["N", "8g", 0, 0.5, 0.0849]], "relaxed_in": "r²SCAN", "starting_structure": "a calculated one, made by putting other elements into a structure from the Materials Project or the Crystallography Open Database and relaxing it with the learned potential PET-OMat"}, "values": {"filled_shells": {"Ce 5d": {"electrons_per_atom": 1.6, "centre_eV": -3.71, "lower_mark_eV": -5.4, "upper_mark_eV": -1.3}, "Ce 4f": {"electrons_per_atom": 1.0, "centre_eV": -1.54, "lower_mark_eV": -3.8, "upper_mark_eV": -0.2}, "Cr 3d": {"electrons_per_atom": 4.3, "centre_eV": -3.12, "lower_mark_eV": -5.4, "upper_mark_eV": -0.4}, "N 2p": {"electrons_per_atom": 3.9, "centre_eV": -3.64, "lower_mark_eV": -5.5, "upper_mark_eV": -1.6}}, "states_at_the_fermi_level_per_eV_per_atom": 0.63, "mean_states_per_eV_per_atom_in_ranges_from_the_fermi_level": {"−1.5 to 0 eV": 0.4, "−0.3 to 0 eV": 0.44, "0 to 0.3 eV": 0.69, "0 to 1.5 eV": 2.52}, "shares_at_the_fermi_level_percent": {"Ce 4f": 47, "Cr 3d": 29, "N 2p": 13, "Ce 5d": 9, "the rest": 2}, "states_at_the_fermi_level_per_eV_per_atom_of_its_element": {"Ce 5d": 0.2, "Ce 4f": 1.07, "Cr 3d": 1.01, "N 2p": 0.15}}, "ground_state": {"method": "r²SCAN", "program": "our DFT code", "energy_above_hull_meV_per_atom": 0, "magnetic_order": "antiferromagnetic"}, "notes_on_the_results": {"notes": ["Within 1.5 eV of the Fermi level the density of states, per eV and atom and averaged over about 0.1 eV, is highest (5.08) at +0.65 eV. It stays above half of that from +0.38 to +1.13 eV. Within 1.5 eV of the Fermi level it is lowest (0.12) at −1.15 eV.", "The remaining notes are on the crystal's structure and ground state.", "In its magnetic order, a distortion strains the crystal by up to 1.0% and shifts atoms by up to 0.04 Å, which is averaged out in the structure that is given."]}, "run_times": {"this_property": ["Our DFT code, r²SCAN single point with density of states (22 atoms, 500 k-points, 2,916-point k-mesh for the density of states, spin-polarised): 5.8 min on 16 vCPUs (Intel Xeon)."]}}